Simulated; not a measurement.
{"material": "amorphous Al₃₉La₃₇Mg₂₄ oxide", "nominal_atomic_percent": {"Al": 16.39, "La": 15.55, "Mg": 10.08, "O": 57.98}, "how_its_cells_were_made": "The learned potential PET-MAD-S 1.6 cooled 6 melts of about 100 atoms (starting temperature 3500 to 3800 K) at 77 to 84 K/ps, with its pressure corrected to DFT's, to 45% of their starting temperature, and then to 300 K in a few ps. VASP, in r²SCAN+rVV10 without spin, then relaxed each glass's atoms and volume at 0 K. Springs kept the hot anions from pairing. So fast a quench leaves more disorder than a real glass has, and the composition may really crystallise or unmix.", "cell": "Number 4 of 6. One cell's values scatter about the glass's.", "atoms_in_the_cell": {"Al": 17, "La": 15, "Mg": 10, "O": 58}, "structure": {"method": "A learned potential's quench, last relaxed in r²SCAN+rVV10 by our DFT code.", "cubic_cell_side_angstrom": 11.085, "positions_angstrom": {"Al": [[3.31, 0.36, 6.29], [1.07, 8.02, 4.82], [2.29, 5.61, 3.63], [5.54, 5.65, 7.52], [7.6, 1.83, 5.22], [9.03, 0.51, 7.44], [5.92, 2.17, 2.46], [0.25, 4.62, 1.41], [1.64, 7.64, 10.17], [1.67, 10.93, 3.51], [2.57, 10.68, 9.15], [10.32, 6.41, 9.26], [7.64, 6.91, 0.45], [6.21, 7.0, 4.94], [2.42, 8.32, 2.03], [8.0, 9.51, 2.07], [0.84, 10.39, 0.55]], "La": [[8.73, 4.39, 7.04], [0.33, 9.19, 7.67], [0.08, 2.38, 9.35], [4.1, 2.87, 9.11], [7.93, 3.48, 10.43], [7.44, 7.93, 8.52], [9.46, 1.35, 2.19], [4.8, 3.46, 5.33], [6.28, 10.12, 4.73], [2.78, 2.48, 1.67], [5.35, 10.4, 0.49], [4.78, 5.64, 1.06], [7.75, 4.69, 3.13], [1.8, 5.16, 6.98], [5.99, 0.34, 8.19]], "Mg": [[10.84, 1.87, 5.44], [1.92, 4.95, 10.34], [4.93, 8.02, 2.9], [3.92, 8.38, 6.56], [9.24, 7.31, 5.67], [4.45, 7.91, 9.66], [9.04, 10.89, 10.54], [10.74, 4.7, 4.26], [9.99, 10.39, 4.76], [10.32, 7.98, 0.56]], "O": [[10.24, 10.16, 0.88], [11.0, 8.22, 9.74], [10.6, 8.65, 5.33], [9.08, 5.54, 4.9], [1.11, 6.28, 8.98], [0.18, 3.73, 5.93], [8.6, 10.42, 3.46], [0.84, 6.37, 4.3], [6.97, 3.1, 6.18], [2.65, 8.91, 9.25], [7.43, 8.07, 5.72], [5.01, 7.3, 7.85], [6.97, 5.37, 8.49], [2.08, 10.99, 7.48], [0.15, 0.59, 3.94], [6.32, 9.34, 2.61], [3.62, 3.94, 0.08], [6.04, 7.41, 10.97], [9.1, 2.3, 4.52], [1.34, 8.64, 0.7], [1.56, 4.37, 2.66], [9.98, 4.17, 2.42], [7.47, 2.6, 1.79], [6.29, 1.48, 4.08], [3.12, 6.68, 10.66], [1.72, 0.24, 1.77], [5.82, 9.49, 9.32], [3.9, 9.05, 1.61], [3.13, 6.79, 2.64], [9.49, 1.73, 10.9], [1.9, 3.62, 8.76], [4.19, 1.76, 6.89], [8.82, 6.99, 10.23], [6.08, 5.55, 5.84], [8.57, 7.9, 1.6], [9.67, 6.96, 7.59], [0.28, 6.12, 0.51], [2.87, 0.51, 4.59], [7.28, 5.24, 0.88], [6.32, 2.18, 9.56], [4.6, 10.24, 6.54], [6.2, 6.5, 3.22], [0.89, 3.39, 0.31], [2.0, 7.99, 6.31], [1.09, 0.03, 10.04], [9.92, 4.6, 9.2], [4.18, 4.58, 7.54], [8.69, 10.38, 8.66], [3.93, 0.5, 9.7], [9.18, 2.16, 7.96], [3.09, 4.94, 4.99], [10.45, 0.15, 6.52], [1.66, 9.09, 3.5], [5.03, 3.67, 2.81], [4.76, 1.25, 1.59], [7.69, 0.37, 6.26], [7.66, 10.66, 0.77], [4.85, 8.13, 4.84]]}}, "density": {"method": "The volume that VASP's r²SCAN+rVV10 gave after the learned potential's quench.", "known_error": "It was 4% from the measured density (root mean square) in 45 oxide glasses and dense films.", "g_per_cm3": 4.53}, "thermal_conductivity": {"method": "Calculated by the harmonic theory of Allen and Feldman, in r²SCAN+rVV10 without spin, by our plane-wave PAW DFT code. That relaxed the cell's atoms again at its volume, to 0.003 eV/Å, and found its force constants by perturbation theory, at 500 eV and Γ. They were interpolated to 4×4×4 wavevectors, with the long-ranged forces of the Born charges. A mode's diffusivity sums its couplings to the others by the heat flux, and we gave that sum's delta function a Gaussian's standard deviation of 1.1 meV, which is four spacings of the lower half of the modes. The modes have Bose–Einstein statistics, and the structure is frozen at every temperature. Anharmonicity, the long free paths of sound waves, any electrons' heat and a film's interfaces are left out.", "known_error": "It usually reads low, and it failed its check on films. For about 55 bulk oxide glasses at room temperature, it gave a median 0.8 of the measured value, and 0.65 to 1.1 for eight in ten. About a quarter of those were measured as diffusivities, which we multiplied by our own heat capacities. For 19 oxide and nitride films the median was 0.8 too, but that range was 0.5 to 1.6, and it predicted the changes between one laboratory's films no better than assuming none. In–Zn and In–Ga–Zn oxides read 0.45 to 0.75, and no oxide of Hf or Zr could be checked. Other temperatures are nearly unchecked, and the cold values can be much lower still, as Si₃N₄'s was at 100 K.", "at_300_k_w_per_m_k": 0.875, "along_x_y_and_z_at_300_k_w_per_m_k": [0.876, 0.79, 0.958], "by_temperature_w_per_m_k": {"100 K": 0.419, "150 K": 0.597, "200 K": 0.724, "250 K": 0.813, "300 K": 0.875, "400 K": 0.952, "500 K": 0.995, "600 K": 1.02}}, "dielectric_response": {"method": "Perturbation theory in r²SCAN+rVV10 by our DFT code, on a shifted 2×2×2 mesh, with the ions' part from the harmonic modes at Γ. One soft mode can dominate that part in a cell.", "known_error": "These weren't themselves checked against measurements. In 356 oxide cells both constants were a median 2% above those of a method in VASP, whose static constant erred by about 25% against measured oxides. That one was 1.6 to 1.8 times too high for five of nine films with much La or Zr, and only 0.4 to 0.6 of the four highest measured constants, those of Nb₂O₅, SrTa₂O₆, LaLuO₃ and a bismuth borate.", "electronic_dielectric_constant": 3.39, "static_dielectric_constant": 14.8, "mean_born_charges_e": {"Al": 2.61, "La": 3.95, "Mg": 2.0, "O": -2.13}}, "run_times": ["r²SCAN+rVV10 relaxation, perturbation theory with a field and Allen–Feldman sums in our DFT code (100 atoms): 525 s on 16 vCPUs (AMD EPYC)."]}